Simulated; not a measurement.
{"formula": "ZnSc2F8", "space_group": "C2/m", "property": "elastic stiffness", "method": {"name": "r²SCAN, from the stresses under strains of about 1% with the atoms relaxed, at 0 K", "program": "dft", "known_error": "In our tests of r²SCAN on semiconductors and insulators without moments, the bulk modulus was typically 6% from the measured one (167 crystals), and the shear modulus 4%, mostly too high (57)."}, "notes": ["The constants are the independent ones, in Voigt's notation, with x along a and y in the plane of a and b.", "The first three moduli are a polycrystal's, as Hill's means of Reuss's and Voigt's bounds, and they give the sound speeds and the Debye temperature. The hydrostatic bulk modulus is a single crystal's, in the limit of zero pressure. The minimum conductivity is Cahill's estimate of what vibrations alone would carry in the same solid fully disordered, at high temperature, and isn't the crystal's.", "An elastically stable crystal can still have unstable vibrations.", "The remaining notes are on the crystal's structure and ground state.", "The gap of a halide in r²SCAN is typically 25 to 35% too narrow, by our tests."], "caution": "Some of these results are doubtful; see the notes after them.", "structure": {"cell": {"a": 8.576, "b": 6.507, "c": 4.941, "beta": 104.93}, "sites": [["Zn", "2a", 0, 0, 0], ["Sc", "4i", 0.3203, 0, 0.5704], ["F", "4i", 0.155, 0, 0.7827], ["F", "4i", 0.435, 0, 0.249], ["F", "8j", 0.1481, 0.1958, 0.2894]], "relaxed_in": "r²SCAN", "starting_structure": "a calculated one from the Alexandria database"}, "values": {"bulk_modulus_GPa": 88.3, "shear_modulus_GPa": 40.7, "young_modulus_GPa": 106, "poisson_ratio": 0.3, "elastically_stable": true, "elastic_constants_GPa": {"C11": 247, "C12": 59.5, "C13": 94.3, "C22": 199, "C23": 36.7, "C33": 88.0, "C44": 27.4, "C55": 68.0, "C66": 34.0, "C15": -52.6, "C25": 16.8, "C35": -10.4, "C46": 9.7}, "density_g_per_cm3": 3.83, "hydrostatic_bulk_modulus_GPa": 75.0, "bulk_modulus_bounds_GPa": [75.0, 102], "shear_modulus_bounds_GPa": [32.6, 48.8], "universal_anisotropy_index": 2.8, "bulk_over_shear_modulus": 2.17, "young_moduli_along_x_y_z_GPa": [114, 168, 49.9], "linear_compressibilities_along_x_y_z_per_TPa": [-0.88, 3.25, 11.0], "longitudinal_sound_speed_km_per_s": 6.1, "transverse_sound_speed_km_per_s": 3.26, "mean_sound_speed_km_per_s": 3.64, "debye_temperature_K": 472, "minimum_lattice_thermal_conductivity_W_per_m_K": 1.3}, "ground_state": {"method": "r²SCAN", "program": "dft", "energy_above_hull_meV_per_atom": 35, "magnetic_order": "none"}, "notes_on_the_results": {"notes": ["The crystal is so anisotropic that its polycrystal's moduli are only a rough guide."]}, "run_times": {"this_property": ["r²SCAN relaxation in a fixed cell for the elastic constants, 9 runs (11 atoms, 144 k-points): from 6 s (1 step) to 32 s (4 steps) on 16 vCPUs, summing to 1.9 min."]}}